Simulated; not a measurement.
{"formula": "Zr5Pd", "space_group": "P4/mmm", "property": "electric field gradients and quadrupole couplings", "method": {"name": "r²SCAN", "program": "our DFT code", "known_error": "In our tests on 74 crystals, 83 quadrupole couplings of various elements lay typically 10% from the measured ones, and within 25% four times in five, though small ones can be far off."}, "notes": ["The gradients are for atoms at rest. Vzz is the tensor's principal value of largest size. A coupling is the size of eQVzz/h, for the isotope's tabulated quadrupole moment Q (Stone, IAEA, INDC(NDS)-0833, 2021). A site's number counts its element's sites in the structure's order.", "The gradient at Pd is what is left of large parts that cancel. In our repeats of gradients over 0.3 × 10²¹ V/m² that passed our other checks, our DFT code's and VASP's sizes differed by over a quarter at 3 of 36 sites of Pd and 12 of 55 of Pt."], "caution": "Some of these results are doubtful; see the notes after them.", "structure": {"cell": {"a": 3.274, "c": 12.126}, "sites": [["Zr", "1a", 0, 0, 0], ["Zr", "2g", 0, 0, 0.3573], ["Zr", "2h", 0.5, 0.5, 0.1827], ["Pd", "1d", 0.5, 0.5, 0.5]], "relaxed_in": "r²SCAN", "starting_structure": "a calculated one from the Alexandria database"}, "values": {"sites": {"Zr1": {"Vzz_1e21_V_per_m2": 1.03, "asymmetry": 0.0, "isotope": "91Zr", "quadrupole_coupling_size_MHz": 4.37, "highest_NQR_line_MHz": 1.31}, "Zr2": {"Vzz_1e21_V_per_m2": 1.11, "asymmetry": 0.0, "isotope": "91Zr", "quadrupole_coupling_size_MHz": 4.74, "highest_NQR_line_MHz": 1.42}, "Zr3": {"Vzz_1e21_V_per_m2": 2.1, "asymmetry": 0.0, "isotope": "91Zr", "quadrupole_coupling_size_MHz": 8.95, "highest_NQR_line_MHz": 2.69}, "Pd": {"Vzz_1e21_V_per_m2": -5.02, "asymmetry": 0.0, "Vzz_axis": "along c", "isotope": "105Pd", "quadrupole_coupling_size_MHz": 80.0, "highest_NQR_line_MHz": 24.0}}}, "ground_state": {"method": "r²SCAN", "program": "our DFT code", "energy_above_hull_meV_per_atom": 38, "magnetic_order": "none"}, "notes_on_the_results": {"notes": ["By Löwdin's projections, Pd's d orbitals hold 9.25 electrons, and dxy + dx²−y² − (dxz + dyz)/2 − dz² is +0.02, with z along the axis of Vzz. These counts move charge from anions to cations, so they compare only between sites with like neighbours, and to about 0.03 electron. A positive imbalance makes Vzz more positive, but uneven p orbitals, which aren't counted, often outweigh it.", "At Zr1, Zr2 and Zr3, a coarser mesh of k-points may change the gradient by up to a quarter, or by 0.04 × 10²¹ V/m² where it is small."]}, "run_times": {"this_property": ["Our DFT code, r²SCAN single point with electric field gradients (6 atoms, 3,240 k-points): 10 s on 16 vCPUs (AMD EPYC).", "Our DFT code, r²SCAN single point with electric field gradients (6 atoms, 1,452 k-points): 19 s on 4 vCPUs (AMD EPYC).", "Our DFT code, r²SCAN single point (6 atoms, 676 k-points): 14 s on 4 vCPUs (AMD EPYC).", "Together these used 4.9 vCPU-minutes."]}}